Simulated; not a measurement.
{"formula": "ReCl3", "space_group": "R-3m", "property": "band gap under pressure", "method": {"name": "r²SCAN+rVV10, from cells of slightly less and more volume with the shape and atoms relaxed, at 0 K", "program": "dft", "known_error": "In our tests of r²SCAN on nine mostly stiff crystals without moments, the gap's dE/d ln V was on average 1.0 eV from the measured one and its dE/dP 7 meV per GPa, though a soft crystal's error per GPa can be many times that."}, "notes": ["Its molecules, chains or layers are only weakly bound to one another, so the modulus, and any slope per GPa, is rough.", "The slopes leave out spin–orbit coupling, which can change them."], "caution": "The crystal's structure or ground state is in some doubt; see the notes after the results.", "structure": {"cell": {"a": 10.215, "c": 20.3}, "sites": [["Re", "18h", 0.0787, 0.9213, 0.2742], ["Cl", "18h", 0.1059, 0.8941, 0.1657], ["Cl", "18h", 0.1059, 0.8941, 0.3887], ["Cl", "18h", 0.1569, 0.8431, 0.7235]], "relaxed_in": "r²SCAN+rVV10", "starting_structure": "a measured one from the Crystallography Open Database"}, "values": {"gap_slope_with_pressure_meV_per_GPa": -175, "gap_slope_with_log_volume_eV": 2.12, "least_direct_gap_slope_with_log_volume_eV": 1.69, "hydrostatic_bulk_modulus_GPa": 12.1}, "ground_state": {"method": "r²SCAN+rVV10", "program": "dft", "energy_above_hull_meV_per_atom": 0, "band_gap_eV": 1.01, "band_gap_with_spin_orbit_eV": 0.98, "magnetic_order": "none"}, "notes_on_the_results": {"notes": ["With 2% less and more volume (steps of 0.02 in ln V), and the shape and atoms relaxed, the pressure changes by +0.26 and −0.22 GPa, which is a bulk modulus of 12.1 GPa. Each 1% of volume changes a by 0.03% and c by 0.94%.", "The r²SCAN+rVV10 gap changes by −43 meV when squeezed and by +42 meV when stretched, so dE/d ln V is 2.12 eV and dE/dP is −175.0 meV per GPa.", "The least direct gap changes by −36 meV when squeezed and by +32 meV when stretched, so its dE/d ln V is 1.69 eV and its dE/dP is −139.7 meV per GPa.", "The remaining notes are on the crystal's structure and ground state.", "At its size, the gap in r²SCAN+rVV10 is typically 20 to 40% too narrow, by our tests, and can be under half the real one."]}, "run_times": {"this_property": ["r²SCAN+rVV10 relaxation in a fixed cell, 7 runs (24 atoms, 80 k-points): from 11 s (1 step) to 28 s (5 steps) on 16 vCPUs (AMD EPYC), summing to 2.1 min.", "r²SCAN+rVV10 single point with band energies, 3 runs (24 atoms, bands at 28 k-points): from 11 s (50 k-points) to 12 s (3×3×3 k-mesh) on 16 vCPUs (AMD EPYC), summing to 35 s.", "Together these used 43 vCPU-minutes."]}}